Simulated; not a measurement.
{"formula": "SrPdPtSn", "space_group": "R3m", "property": "Bader charges", "method": {"name": "r²SCAN, with Bader's analysis of the density", "program": "our DFT code", "known_error": "In our tests on over 100 crystals, our DFT code's and VASP's mean charges of an element differed by 0.01 e in the median, and by about 0.3 e at most, in perchlorates, where our DFT code's match a calculation with all the electrons."}, "notes": ["A Bader charge is not an oxidation state: in a salt it's usually smaller, and in an alloy it also counts how the atoms share the space.", "Our own script averages the atoms' charges, and gives any maximum of the density on a bond between two like atoms of a non-metal or metalloid to those atoms.", "Electrons between the atoms, as in an electride, count as an atom's unless the density has a maximum there.", "The values leave out spin–orbit coupling."], "structure": {"cell": {"a": 4.593, "c": 15.766}, "sites": [["Sr", "3a", 0, 0, 0], ["Pd", "3a", 0, 0, 0.1975], ["Pt", "3a", 0, 0, 0.8009], ["Sn", "3a", 0, 0, 0.4959]], "relaxed_in": "r²SCAN", "starting_structure": "a calculated one from the Alexandria database"}, "values": {"mean_charges_e": {"Sr": 1.44, "Pd": -0.67, "Pt": -1.17, "Sn": 0.39}, "mean_basin_volumes_Å3": {"Sr": 20.0, "Pd": 24.1, "Pt": 28.0, "Sn": 23.9}}, "ground_state": {"method": "r²SCAN", "program": "our DFT code", "energy_above_hull_meV_per_atom": 42, "magnetic_order": "none"}, "run_times": {"this_property": ["Our DFT code, r²SCAN single point with Bader charges (4 atoms, 2,560 k-points): 36 s on 4 vCPUs (AMD EPYC)."]}}